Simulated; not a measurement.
{"layers_of": "CO", "formula": "CO", "series": "Only the coverage changes.", "face": "MnP-type RhSi(011)", "about": "Part of a network of reactions for the thermal atomic layer deposition of RhSi on itself. The slab was cut from the crystal at rev-vdW-DF2's lattice (a = 5.570, b = 3.107, c = 6.393 Å), and is 7.0 Å thick, with its lowest 50% of atoms held and Si outermost. In rev-vdW-DF2 it had the lowest surface energy of 38 endings of 9 low-index faces that aren't polar, each in its smallest cell, at chemical potentials midway between those of the film's equilibria with its two neighbouring solids. In rev-vdW-DF2's tests of this slab with Cl, CO and an adatom, a finer k-mesh than the energies' moved an energy of adsorption by up to 0.02 eV (1.2%), and more held layers by 0.05 eV (3.8%), where the percentages are of those energies' mean size. The film is taken to be this form of the crystal, though it may grow in another, or be amorphous.", "method": "Plane-wave PAW DFT in our DFT code. rev-vdW-DF2 made the structures and vibrations, from starts that learned potentials proposed, and r²SCAN+rVV10, optB88-vdW and RPBE are single points on those structures. optB88-vdW is close kin to rev-vdW-DF2, so their agreement shows little. RPBE has no dispersion, so it binds large fragments too weakly, to the slab and to each other. A star marks what is adsorbed. Energies are electronic, with no zero-point energy unless they say so. PET-MAD ran with D3 dispersion. The slab is Rh48Si48, with its lowest 48 atoms held, in a cell of 1.58 nm² by 25 Å, with a dipole correction. Its k-mesh is 2×2 shifted for structures and 2×2 shifted for energies, which are extrapolated from a Gaussian smearing of 0.2 eV. Each energy had a search for lower electronic states. rev-vdW-DF2's also tested for a magnet, and the other methods have spin only where it found one. Each layer is the lowest that was found with every copy whole and touching the slab, and with no atom of the slab over about 1.8 Å from its site. It has to repeat with the cell, so an order that doesn't fit is missed. Copies may not come within bonding distance, of about 1.25 single bonds, except by metal, Si or B atoms, or as bare P. Nothing here tests a layer against breaking up, or against a compound of the film.", "known_errors": ["Against 9 binding energies of H, O and small molecules on Ru, Rh and Ir, derived from measurements, the mean absolute error was 0.33 eV (29% of the mean size) in rev-vdW-DF2, 0.49 (43%) in r²SCAN+rVV10, 0.33 (29%) in optB88-vdW and 0.29 (25%) in RPBE. In rev-vdW-DF2, all of them were too strong. RPBE's error is mostly that of NH₃ and two alkanes, which it binds too weakly or not at all. In rev-vdW-DF2, 7 differences between them of over 0.2 eV (0.61 on average) were 25% off, and 100% had the right sign. So rev-vdW-DF2 missed our pass mark (0.2 eV and 25%, with differences under 50% off and 85% right in sign). Trends between faces are barely tested. No measured case had a halogen, a precursor or a large ligand, or was on Mo or a compound.", "Against the 7 densest layers seen in vacuum on Ru and Rh, the mean absolute error was 0.10 of a layer (17% of the mean size) in rev-vdW-DF2, 0.14 (23%) in r²SCAN+rVV10, 0.10 (17%) in optB88-vdW and 0.08 (14%) in RPBE. Ours end where one more molecule binds by under 30 kT, partly at assumed temperatures, and Cl's and Br's were 56% and 31% too dense in rev-vdW-DF2, though slow sticking may limit the measured ones. Against 2 measured falls of binding with coverage on Ru, the mean absolute error was 0.18 eV (41% of the mean size) in rev-vdW-DF2, 0.15 (34%) in r²SCAN+rVV10, 0.18 (40%) in optB88-vdW and 0.07 (16%) in RPBE. So rev-vdW-DF2 met our pass mark (20% in the layers, and 0.2 eV and 50% in the falls). No measured case was of a large ligand, or on Mo or a compound.", "For 42 random fragments and faces, a search twice as long from another seed differed by 0.010 eV a copy on average over 216 counts (4% of their mean change with coverage), and 0.24 at worst, where no atom of the slab had moved by over 0.8 Å. Where one had, it was 0.037 eV a copy on average over 69 counts (11% of their mean change with coverage), and 0.23 at worst.", "In 54 random cases with no spin in the narrower cells, VASP's r²SCAN+rVV10 gave the changes in a copy's mean energy with coverage within 0.011 eV of this program's on average (2.4% of their mean size), and 0.05 eV at worst."], "search": "At each count the learned potential PET-MAD began 80 to 96 relaxations, of ordered and random arrangements and of changes to the lowest. Another learned potential also ranked the lowest, with short anneals. DFT relaxed up to 4 of each count, and a lower one may exist.", "reaction": "CO(g) → CO*", "how_to_read": "A further copy's energy is the mean for those added since the row before. Structures have z from the clean slab's highest atom. Only the last listed copy vibrates, with everything else still, and it needn't be a typical one.", "clean_face_in_rev-vdW-DF2": {"sides_Å": [[13.22, 0.0], [-5.57, 11.98]], "repeats_of_its_smallest_cell": 4, "work_function_eV": 4.84, "highest_atoms_Å": "Si 11.71 0.80 -1.38; Si 7.02 3.80 -1.38; Si -2.37 9.79 -1.38; Si 2.32 6.80 -1.38; Si 4.75 9.46 -1.38; Si 5.62 0.48 -1.38; Si 9.45 6.47 -1.38; Si 0.93 3.47 -1.38; Rh 2.45 9.17 -0.78; Rh 3.32 0.18 -0.78; Rh 7.15 6.17 -0.78; Rh -1.38 3.18 -0.78; Rh 7.72 1.59 -0.78; Rh 3.02 4.59 -0.78; Rh 6.85 10.58 -0.78; Rh -1.67 7.58 -0.78; Rh 4.15 11.64 -0.54; Rh 5.02 2.65 -0.54; Rh 8.85 8.64 -0.54; Rh 0.33 5.65 -0.54; Rh 4.55 7.17 -0.54; Rh -0.15 10.17 -0.54; Rh 9.24 4.18 -0.54; Rh 0.72 1.18 -0.54; Si 9.94 1.96 0.00; Si 5.25 4.96 0.00; Si -4.14 10.95 0.00; Si 0.55 7.96 0.00; Si 1.85 11.34 0.00; Si 2.72 2.35 0.00; Si 6.54 8.35 0.00; Si -1.97 5.35 0.00"}, "layers": [{"copies": 1, "per_nm²": 0.6, "each_further_copy_eV": {"rev-vdW-DF2": -1.28, "r²SCAN+rVV10": -1.32, "optB88-vdW": -1.23, "RPBE": -0.81, "range": "0.51 eV, 44% of their mean size (0.09 eV without RPBE)", "signs": "agree"}, "in_rev-vdW-DF2": {"copies_by_their_bonds": {"C to 2 Rh": 1}, "bonds_to_the_slab_Å": {"C–Rh": "2.01 to 2.09"}, "mean_bader_charge_e": -0.22, "work_function_eV": 4.96, "largest_move_of_a_slab_atom_Å": 0.26, "the_last_copy's_wavenumbers_cm-1": "65 176 317 350 408 1861", "structure_Å": "C 5.62 11.09 1.05; O 5.62 11.13 2.22"}}, {"copies": 4, "per_nm²": 2.5, "each_further_copy_eV": {"rev-vdW-DF2": -1.22, "r²SCAN+rVV10": -1.31, "optB88-vdW": -1.19, "RPBE": -0.83, "range": "0.48 eV, 42% of their mean size (0.12 eV without RPBE)", "signs": "agree"}, "mean_of_all_copies_eV": {"rev-vdW-DF2": -1.23, "r²SCAN+rVV10": -1.32, "optB88-vdW": -1.2, "RPBE": -0.82}, "in_rev-vdW-DF2": {"copies_by_their_bonds": {"C to 1 Rh": 4}, "bonds_to_the_slab_Å": {"C–Rh": "1.91"}, "to_the_nearest_other_copy_Å": "3.58", "mean_bader_charge_e": -0.16, "work_function_eV": 5.11, "largest_move_of_a_slab_atom_Å": 0.27, "the_last_copy's_wavenumbers_cm-1": "63 70 358 382 401 1987", "structure_Å": "C 8.44 4.32 1.48; O 8.04 4.45 2.55; C 9.32 7.98 1.48; O 9.61 7.67 2.55; C 5.50 1.99 1.48; O 5.78 1.68 2.55; C -0.95 10.32 1.48; O -1.35 10.45 2.55"}}, {"copies": 8, "per_nm²": 5.1, "each_further_copy_eV": {"rev-vdW-DF2": -1.26, "r²SCAN+rVV10": -1.35, "optB88-vdW": -1.23, "RPBE": -0.86, "range": "0.49 eV, 42% of their mean size (0.12 eV without RPBE)", "signs": "agree"}, "mean_of_all_copies_eV": {"rev-vdW-DF2": -1.24, "r²SCAN+rVV10": -1.33, "optB88-vdW": -1.21, "RPBE": -0.84}, "in_rev-vdW-DF2": {"copies_by_their_bonds": {"C to 1 Rh": 8}, "bonds_to_the_slab_Å": {"C–Rh": "1.91"}, "to_the_nearest_other_copy_Å": "3.56", "mean_bader_charge_e": -0.16, "work_function_eV": 5.28, "largest_move_of_a_slab_atom_Å": 0.32, "the_last_copy's_wavenumbers_cm-1": "65 72 361 388 404 1989", "structure_Å": "C -1.01 10.31 1.51; O -1.44 10.43 2.57; C 0.82 4.92 1.51; O 1.11 4.58 2.57; C 4.65 10.92 1.51; O 4.93 10.57 2.57; C 3.68 7.32 1.51; O 3.25 7.43 2.57; C -0.14 1.32 1.51; O -0.58 1.44 2.57; C 5.52 1.93 1.51; O 5.81 1.58 2.57; C 8.38 4.32 1.51; O 7.95 4.43 2.57; C -3.88 7.92 1.51; O -3.59 7.57 2.57"}}, {"copies": 12, "per_nm²": 7.6, "each_further_copy_eV": {"rev-vdW-DF2": -0.63, "r²SCAN+rVV10": -0.72, "optB88-vdW": -0.63, "RPBE": -0.15, "range": "0.57 eV, 107% of their mean size (0.09 eV without RPBE)", "signs": "agree"}, "mean_of_all_copies_eV": {"rev-vdW-DF2": -1.04, "r²SCAN+rVV10": -1.13, "optB88-vdW": -1.02, "RPBE": -0.61}, "in_rev-vdW-DF2": {"copies_by_their_bonds": {"C to 1 Rh": 8, "C to 1 Si": 4}, "bonds_to_the_slab_Å": {"C–Rh": "1.89 to 1.91", "C–Si": "1.89"}, "to_the_nearest_other_copy_Å": "3.01 to 3.47", "mean_bader_charge_e": -0.26, "work_function_eV": 5.09, "largest_move_of_a_slab_atom_Å": 0.34, "the_last_copy_is_bonded": "C to 1 Si", "the_last_copy's_wavenumbers_cm-1": "58 83 316 328 372 1988", "structure_Å": "C 8.29 4.44 1.33; O 7.88 4.58 2.40; C -0.91 10.18 1.50; O -1.21 10.22 2.61; C 9.86 1.93 2.05; O 9.78 1.97 3.19; C -4.11 10.98 2.04; O -4.09 11.06 3.18; C 0.98 4.96 1.41; O 1.32 4.67 2.48; C -0.08 1.51 1.43; O -0.37 1.73 2.52; C 3.69 7.37 1.52; O 3.29 7.53 2.59; C 4.86 10.94 1.33; O 5.20 10.69 2.41; C 9.23 7.94 1.48; O 9.44 7.67 2.59; C -2.01 5.25 2.04; O -1.97 5.17 3.19; C 5.40 2.02 1.57; O 5.60 1.78 2.68; C 1.91 11.40 2.05; O 2.03 11.48 3.19"}}, {"copies": 16, "per_nm²": 10.1, "each_further_copy_eV": {"rev-vdW-DF2": -0.74, "r²SCAN+rVV10": -0.79, "optB88-vdW": -0.75, "RPBE": -0.16, "range": "0.63 eV, 103% of their mean size (0.05 eV without RPBE)", "signs": "agree"}, "mean_of_all_copies_eV": {"rev-vdW-DF2": -0.96, "r²SCAN+rVV10": -1.04, "optB88-vdW": -0.95, "RPBE": -0.5}, "in_rev-vdW-DF2": {"copies_by_their_bonds": {"C to 1 Si": 8, "C to 1 Rh": 4, "C to 2 Rh": 4}, "bonds_to_the_slab_Å": {"C–Rh": "1.90 to 2.08", "C–Si": "1.87 to 1.90"}, "to_the_nearest_other_copy_Å": "3.04 to 3.05", "mean_bader_charge_e": -0.32, "work_function_eV": 5.09, "largest_move_of_a_slab_atom_Å": 0.28, "the_last_copy_is_bonded": "C to 1 Si", "the_last_copy's_wavenumbers_cm-1": "63 76 328 331 371 1973", "structure_Å": "C 9.79 1.79 2.07; O 9.66 1.73 3.21; C 5.61 2.07 1.43; O 5.93 1.88 2.53; C -0.92 10.45 1.43; O -1.23 10.66 2.53; C 3.41 8.14 1.03; O 3.41 8.17 2.21; C 5.51 11.01 1.03; O 5.53 11.02 2.21; C 0.40 7.79 2.07; O 0.27 7.72 3.21; C 8.47 4.46 1.43; O 8.16 4.67 2.53; C 6.46 8.13 2.07; O 6.45 7.99 3.21; C 2.64 2.14 2.07; O 2.63 2.00 3.21; C -0.42 2.15 1.03; O -0.42 2.17 2.21; C 5.17 5.10 2.07; O 5.02 5.30 3.19; C -4.22 11.09 2.07; O -4.37 11.30 3.19; C -1.81 5.34 2.07; O -1.57 5.29 3.19; C -3.79 8.06 1.43; O -3.46 7.87 2.53; C 1.69 5.02 1.03; O 1.71 5.03 2.21; C 7.58 -0.66 2.07; O 7.83 -0.71 3.19"}}, {"copies": 17, "per_nm²": 10.7, "each_further_copy_eV": {"rev-vdW-DF2": 0.2, "r²SCAN+rVV10": 0.24, "optB88-vdW": 0.2, "RPBE": 1.12, "range": "0.92 eV, 209% of their mean size (0.04 eV without RPBE)", "signs": "agree"}, "mean_of_all_copies_eV": {"rev-vdW-DF2": -0.9, "r²SCAN+rVV10": -0.97, "optB88-vdW": -0.88, "RPBE": -0.4}, "in_rev-vdW-DF2": {"copies_by_their_bonds": {"C to 1 Si": 8, "C to 2 Rh": 6, "C to 1 Rh": 3}, "bonds_to_the_slab_Å": {"C–Rh": "1.87 to 2.14", "C–Si": "1.87 to 1.91"}, "to_the_nearest_other_copy_Å": "2.62 to 3.19", "mean_bader_charge_e": -0.31, "work_function_eV": 5.1, "largest_move_of_a_slab_atom_Å": 0.47, "the_last_copy_is_bonded": "C to 2 Rh", "the_last_copy's_wavenumbers_cm-1": "94 187 344 354 427 1805", "structure_Å": "C -2.86 8.24 1.05; O -2.82 8.42 2.21; C -1.85 5.38 2.16; O -1.63 5.35 3.29; C -1.24 11.14 1.06; O -1.26 11.18 2.24; C 1.92 11.32 2.06; O 2.07 11.24 3.20; C 5.14 5.13 2.14; O 4.94 5.33 3.25; C -4.31 11.03 2.12; O -4.51 11.18 3.24; C 7.91 6.35 1.43; O 8.32 6.43 2.51; C 5.57 2.09 1.49; O 5.81 1.83 2.59; C -0.35 2.17 1.09; O -0.35 2.21 2.26; C 6.34 8.44 2.07; O 6.24 8.45 3.21; C 2.63 2.22 2.12; O 2.61 2.05 3.25; C 9.93 1.62 2.06; O 9.89 1.41 3.18; C 5.52 11.07 0.99; O 5.60 11.09 2.17; C 8.49 3.80 1.51; O 8.01 3.67 2.55; C 0.42 8.02 2.12; O 0.23 8.16 3.24; C 3.40 8.18 1.06; O 3.38 8.19 2.24; C 1.69 5.11 1.09; O 1.70 5.15 2.27"}}, {"copies": 18, "per_nm²": 11.4, "each_further_copy_eV": {"rev-vdW-DF2": 0.32, "r²SCAN+rVV10": 0.18, "optB88-vdW": 0.34, "RPBE": 1.13, "range": "0.95 eV, 193% of their mean size (0.16 eV without RPBE)", "signs": "agree"}, "mean_of_all_copies_eV": {"rev-vdW-DF2": -0.83, "r²SCAN+rVV10": -0.9, "optB88-vdW": -0.82, "RPBE": -0.32}, "in_rev-vdW-DF2": {"copies_by_their_bonds": {"C to 1 Si": 8, "C to 1 Rh": 6, "C to 2 Rh": 3, "C to 2 Rh and 1 Si": 1}, "bonds_to_the_slab_Å": {"C–Rh": "1.87 to 2.17", "C–Si": "1.87 to 2.42"}, "to_the_nearest_other_copy_Å": "2.53 to 3.05", "mean_bader_charge_e": -0.3, "work_function_eV": 5.08, "largest_move_of_a_slab_atom_Å": 0.53, "the_last_copy_is_bonded": "C to 1 Si", "the_last_copy's_wavenumbers_cm-1": "87 133 313 340 377 1984", "structure_Å": "C -1.99 5.29 2.12; O -1.95 5.13 3.26; C -4.13 11.15 2.13; O -4.23 11.34 3.25; C 0.93 5.16 1.55; O 1.15 4.95 2.66; C 1.79 11.65 2.04; O 1.83 11.79 3.18; C 8.51 4.36 1.49; O 8.21 4.42 2.60; C 6.21 8.34 2.03; O 6.08 8.25 3.17; C 3.47 10.02 1.06; O 3.76 9.67 2.15; C 3.69 7.00 1.38; O 3.25 6.92 2.45; C 2.71 2.38 2.07; O 2.72 2.36 3.22; C 5.87 11.29 1.12; O 5.99 11.46 2.28; C 5.63 2.21 1.50; O 5.92 2.16 2.62; C -0.34 2.24 1.05; O -0.34 2.29 2.23; C 5.42 5.05 2.04; O 5.53 5.12 3.18; C 9.86 1.86 2.15; O 9.72 1.68 3.27; C -1.23 11.36 0.99; O -1.18 11.46 2.17; C -1.81 8.29 1.50; O -1.87 8.61 2.61; C 8.82 7.83 1.53; O 8.85 7.31 2.56; C 0.90 8.35 2.06; O 1.07 8.68 3.15"}}, {"copies": 20, "per_nm²": 12.6, "each_further_copy_eV": {"rev-vdW-DF2": 0.33, "r²SCAN+rVV10": 0.27, "optB88-vdW": 0.34, "RPBE": 1.19, "range": "0.92 eV, 173% of their mean size (0.07 eV without RPBE)", "signs": "agree"}, "mean_of_all_copies_eV": {"rev-vdW-DF2": -0.71, "r²SCAN+rVV10": -0.79, "optB88-vdW": -0.7, "RPBE": -0.17}, "in_rev-vdW-DF2": {"copies_by_their_bonds": {"C to 1 Rh": 9, "C to 1 Si": 8, "C to 2 Rh": 3}, "bonds_to_the_slab_Å": {"C–Rh": "1.87 to 2.10", "C–Si": "1.87 to 1.91"}, "to_the_nearest_other_copy_Å": "2.61 to 2.75", "mean_bader_charge_e": -0.28, "work_function_eV": 5.11, "largest_move_of_a_slab_atom_Å": 0.56, "the_last_copy_is_bonded": "C to 2 Rh", "the_last_copy's_wavenumbers_cm-1": "135 232 344 395 446 1778", "structure_Å": "C 0.39 7.55 1.97; O 0.17 7.28 3.06; C -0.57 3.42 1.47; O -0.23 3.51 2.57; C 2.62 2.71 2.07; O 2.51 2.80 3.20; C 4.57 7.29 1.85; O 4.71 7.31 3.00; C -2.01 5.64 2.12; O -2.15 5.66 3.26; C 2.71 9.11 1.60; O 2.61 9.09 2.75; C 0.11 0.86 1.56; O -0.28 0.66 2.63; C -2.86 8.21 0.92; O -2.83 8.24 2.11; C 5.20 4.68 2.03; O 4.99 4.45 3.13; C 4.08 0.51 1.49; O 4.38 0.63 2.60; C -0.44 10.08 1.75; O -0.54 10.01 2.90; C 8.85 4.10 1.76; O 8.65 3.99 2.89; C 10.22 1.85 2.11; O 10.30 1.71 3.25; C 6.96 9.04 2.04; O 7.21 9.32 3.12; C -3.74 10.84 1.99; O -3.56 10.80 3.12; C 6.56 2.29 0.98; O 6.55 2.35 2.16; C 7.70 6.43 1.54; O 7.84 6.53 2.69; C 4.79 11.15 1.57; O 4.96 10.86 2.67; C 1.98 11.77 2.16; O 2.02 11.94 3.29; C 1.96 5.34 0.94; O 2.08 5.50 2.10"}}], "denser_layers": "With 22 copies DFT's relaxations left no such layer: two copies came within bonding distance (7 starts). So the last row is where the search ended, and a real layer may saturate before or after it.", "unevenness": "In rev-vdW-DF2 these counts lie above patches of a thinner and a denser layer: 12 (0.22 eV a cell). Either the copies gather into islands, or the cell or the search missed a lower arrangement.", "lower_structures": ["In rev-vdW-DF2, with 20 in the cell, a start in which two copies came within bonding distance ended 0.52 eV a cell lower, so that layer is at best metastable."], "whether_the_methods_agree_on_further_copies": {"margin_eV": 0.05, "on_each_member's_sign": {"agree": 8, "disagree": 0}, "on_each_pair's_order": {"agree": 21, "disagree": 1, "too_close_to_tell": 6}}, "run_times": ["a search for a fragment's layers with the learned potential PET-MAD (144 atoms): 4,115 s on 16 vCPUs (AMD EPYC).", "anneals by molecular dynamics, and relaxations with a learned potential, and not DFT, 10 runs (98 to 142 atoms): 109 to 163 s each on one shared H100.", "relaxations with a learned potential, and not DFT, 10 runs (98 to 142 atoms): 1 to 6 s each on one shared H100.", "rev-vdW-DF2 relaxation of a slab in our DFT code, 44 runs (96 to 142 atoms): 34 to 1,332 s each on 16 vCPUs (AMD EPYC, Intel Xeon).", "rev-vdW-DF2 single point on a slab in our DFT code, with a search for lower electronic states, 10 runs (96 to 136 atoms): 30 to 509 s each on 16 vCPUs (AMD EPYC).", "r²SCAN+rVV10 single point on a slab in our DFT code, with a search for lower electronic states, 9 runs (96 to 136 atoms): 138 to 286 s each on 16 vCPUs (AMD EPYC).", "optB88-vdW single point on a slab in our DFT code, with a search for lower electronic states, 9 runs (96 to 136 atoms): 26 to 97 s each on 16 vCPUs (AMD EPYC).", "RPBE single point on a slab in our DFT code, with a search for lower electronic states, 9 runs (96 to 136 atoms): 19 to 52 s each on 16 vCPUs (AMD EPYC).", "rev-vdW-DF2 force constants of an adsorbate by finite differences in our DFT code, 8 runs (98 to 136 atoms): 324 to 501 s each on 16 vCPUs (AMD EPYC)."]}